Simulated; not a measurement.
{"formula": "YScPd4Al2", "space_group": "P-6m2", "property": "plasma frequency and Fermi velocity", "method": {"name": "r²SCAN", "program": "The DFT code and BoltzTraP2 26.3.1", "known_error": "In our tests on 28 metals, its plasma frequencies missed the measured ones by 13% in the median and were mostly too high, most of all in the magnets Fe and FeSn, at 1.7 and 2.6 times the measured."}, "notes": ["BoltzTraP2 interpolated the bands from 135 irreducible k-points. The sums over the Fermi surface are at 300 K, without spin–orbit coupling. The plasma frequency is Drude's, unscreened. All electrons are taken to have one mean free path λ, which isn't calculated. Correlations that make electrons heavier are left out."], "values": {"plasma_frequency_eV": 4.73, "rms_fermi_velocity_1e5_m_per_s": 5.3, "resistivity_times_mean_free_path_1e-16_ohm_m2": 12.7, "lowest_plasma_frequency_eV": 3.72, "highest_plasma_frequency_eV": 5.17, "resistivity_times_mean_free_path_along_best_axis_1e-16_ohm_m2": 10.8, "resistivity_times_mean_free_path_along_worst_axis_1e-16_ohm_m2": 19.2}, "structure": {"cell": {"a": 4.303, "c": 8.899}, "sites": [["Y", "1a", 0, 0, 0], ["Sc", "1d", "1/3", "2/3", 0.5], ["Pd", "2g", 0, 0, 0.3405], ["Pd", "2h", "1/3", "2/3", 0.1783], ["Al", "2i", "2/3", "1/3", 0.2629]], "relaxed_in": "r²SCAN", "starting_structure": "a calculated one from the Open Quantum Materials Database"}, "ground_state": {"method": "r²SCAN", "program": "dft", "energy_above_hull_meV_per_atom": 23, "magnetic_order": "none"}, "notes_on_the_results": {"notes": ["The plasma frequency is 5.17 eV in the ab plane and 3.72 along c, with a root mean square of 4.73. On their own k-mesh, these sums have 0.54 states per eV and atom at the Fermi level.", "The resistivity times λ is 10.8 × 10⁻¹⁶ Ω m² in the ab plane and 19.2 along c, with a harmonic mean of 12.7."]}, "run_times": {"this_property": ["r²SCAN single point with band energies, 2 runs (8 atoms, 405 k-points): 23 s (bands at 64 k-points) and 24 s (bands at 135 k-points) on 4 vCPUs (AMD EPYC).", "r²SCAN single point with band energies (8 atoms, 405 k-points, bands at 320 k-points): 18 s on 16 vCPUs (AMD EPYC).", "BoltzTraP2, band interpolation and Boltzmann transport, 2 runs (8 atoms, 5 bands): 8 s (135 irreducible k-points) and 9 s (64 irreducible k-points) on 4 vCPUs (AMD EPYC).", "Together these used 9.1 vCPU-minutes."]}}